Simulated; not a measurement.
{"formula": "Mg2Pd4CuSb", "space_group": "R-3m", "property": "relaxed structure and formation energy", "method": {"name": "r²SCAN", "program": "dft", "known_error": "On alloys and other crystals with few anions or none in our tests, it missed measured formation enthalpies by 0.05 eV per atom and volumes by 1.5% on average. Its competing phases and elements may have used any of our builds. Put on one zero, their energies agreed within 0.13 meV per atom in nine of ten, but about one magnetic run in fifty ended in another state."}, "notes": ["A learned potential took the relaxation's first steps, and DFT finished it. No distortion of lower symmetry was looked for, except any that an order of spins or orbitals brings, so the crystal may be unstable against one.", "The values with spin–orbit coupling rest on a further run, with no atom moved. All the others leave it out.", "The hull is built from a list of measured and predicted phases of these elements, in the same method. Most of those were relaxed by a learned potential and then loosely by DFT, which in a few left the potential's cell as it was.", "In our tests the cohesive energies of 22 transition metals missed by 0.4 eV per atom on average, and a compound carries its elements' errors in proportion.", "The states at the Fermi level are averaged over about 0.1 eV.", "A label such as Pd1 counts that element's sites, in the structure's order.", "Our list of phases has no other structure of this formula, so none was compared."], "structure": {"cell": {"a": 4.436, "c": 22.037}, "sites": [["Mg", "6c", 0, 0, 0.2557], ["Pd", "6c", 0, 0, 0.1213], ["Pd", "6c", 0, 0, 0.374], ["Cu", "3a", 0, 0, 0], ["Sb", "3b", 0, 0, 0.5]], "relaxed_in": "r²SCAN", "before_relaxation": {"source": "a calculated one from the Alexandria database", "space_group": "R-3m", "cell": {"a": 4.497, "c": 22.124}, "sites": [["Mg", "6c", 0, 0, 0.2552], ["Pd", "6c", 0, 0, 0.122], ["Pd", "6c", 0, 0, 0.3743], ["Cu", "3a", 0, 0, 0], ["Sb", "3b", 0, 0, 0.5]]}}, "values": {"formation_energy_eV_per_atom": -0.523, "energy_above_hull_meV_per_atom": 46, "cohesive_energy_eV_per_atom": 3.81, "band_gap_eV": 0.0, "states_at_fermi_level_per_eV_per_atom": 0.32, "unenhanced_sommerfeld_coefficient_mJ_per_K2_per_mol_of_atoms": 0.76, "density_g_per_cm3": 8.75, "volume_Å3_per_atom": 15.65, "magnetic_order": "none", "formation_energy_with_spin_orbit_eV_per_atom": -0.518, "band_gap_with_spin_orbit_eV": 0.0, "states_at_fermi_level_with_spin_orbit_per_eV_per_atom": 0.33, "dimensions_of_bonding": 3, "is_polar": false, "nearest_neighbours_Å": {"Mg–Pd": 2.61, "Pd–Cu": 2.67, "Pd–Sb": 2.75}, "neighbours": {"Mg": "8 Pd at 2.61 to 2.96 Å, 3 Cu at 3.08 Å and 3 Sb at 3.23 Å", "Pd1": "1 Cu at 2.67 Å, 4 Mg (3 at 2.74 and 1 at 2.96 Å), 3 Sb at 2.75 Å and 6 Pd (3 at 3.12 and 3 at 3.25 Å)", "Pd2": "4 Mg (1 at 2.61 and 3 at 2.69 Å), 3 Cu at 2.71 Å, 1 Sb at 2.78 Å and 6 Pd (3 at 3.12 and 3 at 3.13 Å)", "Cu": "8 Pd (2 at 2.67 and 6 at 2.71 Å) and 6 Mg at 3.08 Å", "Sb": "8 Pd (6 at 2.75 and 2 at 2.78 Å) and 6 Mg at 3.23 Å"}, "lowest_mixture_of_other_formulas": [{"formula": "Mg2Pd5Sb", "space_group": "Pbam", "share_of_atoms": 0.667, "formation_energy_eV_per_atom": -0.639, "structure_is_from": "Alexandria"}, {"formula": "MgPdSb", "space_group": "F-43m", "share_of_atoms": 0.125, "formation_energy_eV_per_atom": -0.668, "structure_is_from": "the Materials Project"}, {"formula": "Cu", "share_of_atoms": 0.125}, {"formula": "MgPd", "space_group": "Pm-3m", "share_of_atoms": 0.083, "formation_energy_eV_per_atom": -0.717, "structure_is_from": "the Materials Project"}], "energy_above_that_mixture_meV_per_atom": 46}, "notes_on_the_results": {"notes": ["The formation energy is relative to hcp Mg, fcc Pd (ferromagnetic in r²SCAN, unlike the real metal; the moments lower that metal by about 10 meV per Pd atom), fcc Cu and rhombohedral Sb.", "No lower state came from starting with parallel spins."]}, "run_times": {"relaxation_and_ground_state": ["The learned potential PET-MAD, first guess at the structure, which DFT may not use (8 atoms): 11 s on 4 vCPUs (AMD EPYC).", "r²SCAN single point, 5 runs (8 atoms): from 5 s (256 k-points, light settings) to 18 s (864 k-points) on 4 vCPUs (AMD EPYC), summing to 58 s.", "r²SCAN relaxation (8 atoms, 338 k-points, 5 steps): 14 s on 4 vCPUs (AMD EPYC).", "r²SCAN single point with band energies (8 atoms, 392 k-points, bands at 180 k-points): 22 s on 4 vCPUs (AMD EPYC).", "r²SCAN single point with density of states (8 atoms, 196 k-points, 1,568-point k-mesh for the density of states): 18 s on 4 vCPUs (AMD EPYC).", "r²SCAN+SOC single point with density of states (8 atoms, 196 k-points, 1,568-point k-mesh for the density of states): 17 s on 16 vCPUs (AMD EPYC).", "Together these used 13 vCPU-minutes."]}}